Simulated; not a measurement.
{"material": "amorphous SiO₂/largely crystalline HfO₂ with an oxide layer of 75% Ho and 25% Ge", "family": "dipole layers between amorphous silica and largely crystalline hafnia", "design": {"dopant": "Ho", "codopant": "Ge", "share": 25}, "added_cations_1e14_per_cm2": {"Ge": 1.81, "Ho": 5.44}, "method": "Learned potentials made this structure. NEP89 quenched the two films, and PET-MAD relaxed them, and then, with every mass set to 25 u, melted the middle of the stack at 5000 K, held it at 3200 K for 4.5 ps, cooled it to 1400 K in 9 ps and then to 100 K, and relaxed it. r²SCAN in our DFT code at 500 eV (PAW, Γ point, dipole correction) then relaxed it for up to 12 steps, towards 0.12 eV/Å. Atoms tagged 0 stayed where the potentials put them, and those tagged 2 moved as one body. The undoped stacks' and crystalline oxides' values were calculated beforehand in our DFT code, with the same PAW files. A threshold shift is the vacuum step of a blank, which is the same stack with a layer of HfO₂, less this stack's. The learned potential is poor for open 4f shells, so it melted Y in place of Ho, and only the DFT relaxation tells the two apart. There Ho is trivalent, with its 4f electrons held in the core, so their levels are left out of the gap.", "check_against_measurements": "This method missed its check: for six elements, differences between mean shifts were 0.32 V off, where 0.25 was allowed and predicting no change gives 0.44. That supports a large change's direction, and not its size. The other quantities are unchecked. No measured shift was compared for Ge. No measured shift was compared for Ho.", "limits": "There is no silicon channel, gate metal or fixed charge, and the layer was put at the interface by hand. The potentials have no explicit long-range electrostatics. PET-MAD's energies favour large dipoles more than r²SCAN's do, so it probably exaggerates differences between layers. The slab's free faces can set its gap. The melt's height is fixed by an assumed volume for each oxide, which the added thickness mostly repeats.", "note": "This is one small glass. Its step scatters from glass to glass by 0.6 to 1.2 V, depending on the layer, so only the mean of many is a prediction. A state's shares are as our DFT code divides it among the atoms, and another division would give other shares.", "caution": "Some of these results are doubtful; see the notes after them.", "zero_of_the_shifts": "The blank only adds HfO₂ to HfO₂, which should shift nothing, yet its vacuum step lies 0.26 ± 0.05 V from that of the stack with no layer, for an unknown cause. So the zero of these shifts is unsure by about that much, and those from the blank were mostly more negative than the measured ones.", "threshold_shift_of_all_cells_V": {"mean": -0.332, "standard_error": 0.077, "cells": 127, "mean_from_the_stack_with_no_layer": -0.067}, "r2SCAN": {"vacuum_step_hafnia_less_silica_eV": -0.783, "slab_gap_eV": 4.056, "highest_filled_state_shares": {"Si": 0.0, "O": 0.95, "Hf": 0.05, "Ho": 0.0, "Ge": 0.0}, "lowest_empty_state_shares": {"Si": 0.04, "O": 0.58, "Hf": 0.13, "Ho": 0.13, "Ge": 0.13}, "threshold_shift_V": -0.483, "largest_force_left_eV_per_angstrom": 0.114, "dopants": {"Ge": {"effective_coordination_number": 3.98, "oxygen_bond_angstrom": 1.763, "share_of_its_oxygens_on_Si": 0.25, "share_of_its_oxygens_on_Hf": 0.62}, "Ho": {"effective_coordination_number": 5.26, "oxygen_bond_angstrom": 2.25, "share_of_its_oxygens_on_Si": 0.44, "share_of_its_oxygens_on_Hf": 0.6}}, "Si_O_Si_bridges": 42, "oxygens_on_one_Si": 12, "O_O_bonds": 0}, "structure_from_the_learned_potentials": {"cell_angstrom": [10.5, 10.5, 29.0], "elements": "Si O Si O O O O O O Si O O Si O O O Si O O O Si O O O Si O O O O O Si O Si Si Si Si Si Si O O O O O Si Si O O O Si O O Si O Si Si O O Si O Si O O O O Si O O O O O Si O O O O Hf O O O O Hf O O Hf O Hf Hf O O O O O Hf O Hf O Hf O Hf Hf Hf O Hf O Hf O Hf O Hf O O Hf O O Hf O Hf O O O O O O Hf Hf Hf Hf O O O O Hf O O O O O O O O O Hf O O O O O O Ho O Ge Ho Ho O O Ho Ge O Ho O Ho O O O O", "tags": "110101100111101110000000111110101111000111001001001010011001101110010001122221121222121211112112111212122211222112112211121112211222222211112212111111111111111111111", "positions_angstrom": [[0.976, 2.942, 14.826], [9.832, 2.216, 11.767], [9.562, 9.841, 6.365], [10.464, 7.968, 11.862], [8.583, 8.67, 5.757], [4.469, 1.416, 16.2], [1.725, 1.34, 11.88], [3.155, 3.699, 7.92], [9.185, 4.072, 5.66], [4.707, 8.492, 14.385], [2.954, 0.66, 9.669], [10.266, 10.375, 10.739], [7.719, 7.792, 9.555], [2.905, 9.26, 7.652], [4.21, 8.981, 10.104], [5.566, 3.415, 9.467], [2.89, 9.557, 9.285], [1.441, 1.63, 7.355], [7.373, 2.01, 5.839], [2.531, 6.176, 7.37], [7.741, 3.559, 6.291], [5.068, 5.57, 7.649], [2.299, 7.861, 5.429], [6.284, 1.317, 8.111], [0.166, 0.833, 11.989], [1.497, 2.835, 9.681], [9.281, 8.24, 9.622], [5.02, 8.648, 12.73], [7.604, 10.269, 13.248], [8.574, 0.166, 7.382], [6.545, 0.847, 12.718], [7.752, 3.458, 7.946], [5.371, 9.231, 11.228], [6.825, 2.592, 8.94], [4.635, 4.15, 10.549], [8.37, 2.774, 11.48], [7.122, 0.737, 6.854], [2.515, 6.272, 5.752], [0.587, 4.054, 7.375], [5.701, 0.335, 11.425], [3.681, 2.956, 11.192], [3.707, 5.296, 9.828], [2.121, 0.061, 5.451], [1.067, 1.28, 5.786], [7.161, 5.568, 11.491], [4.037, 5.784, 5.275], [10.129, 0.573, 5.452], [1.548, 8.779, 9.791], [3.575, 5.255, 8.204], [0.416, 9.106, 6.876], [7.33, 2.281, 12.648], [7.108, 8.424, 6.456], [8.279, 4.372, 11.537], [5.492, 5.781, 6.089], [1.964, 9.177, 6.326], [6.822, 8.67, 10.645], [5.37, 1.234, 13.824], [1.657, 3.068, 8.092], [7.347, 8.009, 8.015], [2.502, 1.927, 10.598], [7.401, 6.264, 10.016], [6.373, 9.893, 6.296], [8.448, 3.628, 17.023], [5.638, 4.868, 11.608], [0.075, 8.78, 10.5], [0.985, 2.749, 5.077], [1.237, 5.369, 5.204], [7.799, 2.127, 10.124], [6.233, 7.219, 5.823], [6.572, 4.59, 5.763], [0.334, 4.105, 5.774], [7.41, 6.612, 12.65], [9.289, 8.783, 18.338], [2.323, 8.155, 22.102], [0.56, 3.222, 23.917], [4.072, 7.042, 22.389], [5.818, 5.635, 21.903], [0.701, 1.593, 20.114], [2.511, 1.504, 18.094], [7.576, 0.415, 23.854], [5.808, 0.183, 19.837], [4.068, 3.226, 23.916], [0.566, 0.413, 23.86], [4.066, 1.791, 22.391], [7.752, 6.841, 16.904], [0.572, 7.039, 22.396], [7.353, 8.011, 18.587], [7.564, 3.224, 23.913], [7.467, 4.152, 20.03], [6.207, 3.895, 14.935], [0.634, 9.573, 19.913], [4.023, 4.234, 19.662], [9.314, 4.374, 23.49], [7.528, 9.52, 20.0], [5.898, 5.319, 19.802], [2.31, 0.378, 21.905], [9.274, 0.026, 19.837], [2.405, 9.231, 18.079], [7.54, 2.814, 18.646], [2.314, 4.374, 23.49], [2.379, 0.242, 19.811], [5.816, 2.906, 22.095], [0.686, 8.027, 18.555], [4.064, 5.665, 23.857], [0.562, 1.788, 22.388], [4.078, 8.474, 23.917], [8.181, 3.514, 15.139], [0.779, 6.822, 20.113], [5.817, 4.375, 23.484], [7.572, 8.474, 23.915], [5.822, 8.158, 22.094], [4.064, 8.054, 18.718], [10.399, 0.031, 13.348], [9.315, 5.634, 21.91], [2.335, 5.424, 19.832], [7.298, 6.858, 20.156], [9.325, 9.627, 23.486], [9.326, 8.156, 22.102], [0.428, 0.609, 16.66], [1.856, 4.258, 14.376], [5.717, 9.234, 18.252], [0.577, 8.471, 23.923], [8.941, 5.386, 14.943], [4.273, 2.801, 18.217], [0.563, 2.237, 18.076], [7.567, 1.79, 22.384], [5.825, 9.624, 23.486], [5.936, 4.066, 18.012], [4.025, 9.504, 20.118], [5.819, 0.382, 21.903], [7.563, 5.667, 23.862], [7.572, 7.041, 22.39], [4.069, 0.415, 23.859], [2.313, 2.902, 22.105], [9.32, 0.381, 21.899], [2.308, 5.63, 21.907], [7.544, 1.461, 20.304], [4.074, 1.556, 20.171], [4.024, 6.773, 20.288], [9.161, 8.37, 15.002], [0.566, 5.663, 23.867], [2.323, 9.624, 23.491], [5.85, 9.401, 15.27], [9.314, 2.909, 22.097], [3.744, 4.076, 16.553], [4.878, 6.983, 14.942], [3.293, 9.116, 14.823], [5.909, 1.564, 18.343], [4.025, 3.078, 14.565], [9.201, 1.482, 18.428], [9.174, 6.848, 15.879], [2.497, 0.111, 16.113], [8.626, 8.337, 12.846], [2.125, 1.794, 14.712], [0.186, 6.833, 16.814], [5.865, 5.618, 16.265], [5.883, 0.638, 15.454], [2.539, 6.649, 18.139], [1.821, 5.223, 16.515], [5.551, 6.694, 18.213], [9.364, 0.182, 15.173], [7.478, 1.322, 15.708], [1.386, 4.13, 18.658], [0.72, 3.367, 16.398], [9.925, 2.528, 14.457]]}, "structure_after_r2SCAN": {"cell_angstrom": [10.5, 10.5, 29.0], "elements": "Si O Si O O O O O O Si O O Si O O O Si O O O Si O O O Si O O O O O Si O Si Si Si Si Si Si O O O O O Si Si O O O Si O O Si O Si Si O O Si O Si O O O O Si O O O O O Si O O O O Hf O O O O Hf O O Hf O Hf Hf O O O O O Hf O Hf O Hf O Hf Hf Hf O Hf O Hf O Hf O Hf O O Hf O O Hf O Hf O O O O O O Hf Hf Hf Hf O O O O Hf O O O O O O O O O Hf O O O O O O Ho O Ge Ho Ho O O Ho Ge O Ho O Ho O O O O", "tags": "110101100111101110000000111110101111000111001001001010011001101110010001122221121222121211112112111212122211222112112211121112211222222211112212111111111111111111111", "positions_angstrom": [[0.7, 3.02, 14.749], [9.793, 2.238, 11.755], [9.562, 9.841, 6.365], [10.416, 8.006, 11.888], [8.583, 8.67, 5.757], [4.19, 1.51, 16.083], [1.679, 1.335, 11.865], [3.155, 3.699, 7.92], [9.185, 4.072, 5.66], [4.516, 8.615, 14.327], [2.934, 0.667, 9.668], [10.218, 10.386, 10.737], [7.697, 7.808, 9.56], [2.905, 9.26, 7.652], [4.203, 8.986, 10.061], [5.546, 3.413, 9.461], [2.868, 9.565, 9.281], [1.441, 1.63, 7.355], [7.373, 2.01, 5.839], [2.531, 6.176, 7.37], [7.741, 3.559, 6.291], [5.068, 5.57, 7.649], [2.299, 7.861, 5.429], [6.284, 1.317, 8.111], [0.113, 0.848, 11.986], [1.476, 2.842, 9.679], [9.258, 8.243, 9.641], [4.936, 8.722, 12.692], [7.484, 10.352, 13.236], [8.574, 0.166, 7.382], [6.429, 0.928, 12.688], [7.752, 3.458, 7.946], [5.334, 9.276, 11.202], [6.814, 2.596, 8.94], [4.618, 4.15, 10.549], [8.334, 2.809, 11.485], [7.122, 0.737, 6.854], [2.515, 6.272, 5.752], [0.587, 4.054, 7.375], [5.652, 0.384, 11.364], [3.651, 2.962, 11.189], [3.696, 5.299, 9.824], [2.121, 0.061, 5.451], [1.067, 1.28, 5.786], [7.13, 5.599, 11.482], [4.037, 5.784, 5.275], [10.129, 0.573, 5.452], [1.527, 8.802, 9.805], [3.575, 5.255, 8.204], [0.416, 9.106, 6.876], [7.246, 2.349, 12.627], [7.108, 8.424, 6.456], [8.256, 4.408, 11.531], [5.492, 5.781, 6.089], [1.964, 9.177, 6.326], [6.803, 8.703, 10.651], [5.21, 1.332, 13.733], [1.657, 3.068, 8.092], [7.347, 8.009, 8.015], [2.472, 1.928, 10.597], [7.354, 6.283, 10.0], [6.373, 9.893, 6.296], [8.165, 3.71, 16.952], [5.622, 4.882, 11.59], [0.054, 8.792, 10.519], [0.985, 2.749, 5.077], [1.237, 5.369, 5.204], [7.781, 2.142, 10.131], [6.233, 7.219, 5.823], [6.572, 4.59, 5.763], [0.334, 4.105, 5.774], [7.368, 6.669, 12.619], [8.982, 8.845, 18.255], [2.008, 8.2, 22.006], [0.245, 3.266, 23.821], [3.756, 7.086, 22.292], [5.502, 5.68, 21.807], [0.404, 1.646, 20.018], [2.225, 1.572, 17.987], [7.261, 0.46, 23.758], [5.5, 0.236, 19.741], [3.752, 3.27, 23.819], [0.251, 0.458, 23.763], [3.75, 1.835, 22.294], [7.438, 6.924, 16.784], [0.256, 7.083, 22.299], [7.046, 8.072, 18.499], [7.248, 3.269, 23.817], [7.15, 4.194, 19.951], [5.936, 3.975, 14.877], [0.335, 9.631, 19.813], [3.721, 4.305, 19.572], [8.999, 4.419, 23.394], [7.217, 9.569, 19.912], [5.6, 5.372, 19.713], [1.995, 0.423, 21.809], [8.964, 0.072, 19.739], [2.109, 9.297, 17.964], [7.233, 2.87, 18.554], [1.998, 4.418, 23.394], [2.076, 0.299, 19.713], [5.5, 2.951, 21.999], [0.39, 8.09, 18.461], [3.749, 5.71, 23.76], [0.246, 1.833, 22.292], [3.763, 8.518, 23.821], [7.917, 3.589, 15.07], [0.476, 6.883, 20.014], [5.502, 4.42, 23.388], [7.256, 8.519, 23.818], [5.507, 8.203, 21.997], [3.756, 8.115, 18.624], [10.293, 0.067, 13.345], [9.0, 5.679, 21.813], [2.033, 5.494, 19.736], [6.988, 6.909, 20.057], [9.01, 9.671, 23.39], [9.01, 8.201, 22.005], [0.154, 0.667, 16.576], [1.597, 4.328, 14.322], [5.41, 9.297, 18.17], [0.261, 8.516, 23.826], [8.7, 5.438, 14.878], [3.965, 2.882, 18.14], [0.268, 2.294, 17.986], [7.252, 1.835, 22.288], [5.509, 9.668, 23.389], [5.64, 4.129, 17.919], [3.708, 9.558, 20.024], [5.504, 0.426, 21.807], [7.248, 5.712, 23.766], [7.256, 7.086, 22.293], [3.753, 0.46, 23.762], [1.998, 2.947, 22.009], [9.005, 0.426, 21.802], [1.993, 5.675, 21.811], [7.235, 1.504, 20.2], [3.761, 1.613, 20.08], [3.708, 6.837, 20.192], [8.949, 8.434, 14.913], [0.25, 5.708, 23.771], [2.008, 9.669, 23.394], [5.649, 9.512, 15.226], [8.999, 2.953, 22.0], [3.461, 4.166, 16.465], [4.625, 7.111, 14.902], [3.117, 9.314, 14.684], [5.59, 1.625, 18.25], [3.743, 3.156, 14.522], [8.902, 1.543, 18.339], [8.888, 6.914, 15.797], [2.229, 0.206, 16.028], [8.532, 8.43, 12.767], [1.86, 1.878, 14.661], [-0.12, 6.869, 16.756], [5.562, 5.694, 16.188], [5.637, 0.749, 15.392], [2.234, 6.708, 18.042], [1.514, 5.265, 16.449], [5.247, 6.752, 18.121], [9.112, 0.259, 15.091], [7.236, 1.408, 15.659], [1.105, 4.192, 18.554], [0.426, 3.429, 16.315], [9.654, 2.579, 14.388]]}, "notes_on_the_results": {"known_limit": "Where our DFT code holds a lanthanide's 4f shell in the core, it uses pslibrary's PAW files with an added f projector. That projector was set by agreement with VASP, so a repeat in VASP isn't wholly independent. "}, "run_times": ["melt and quench of 2 cells with the learned potential PET-MAD, 64 runs (165 atoms): 2,125 to 6,753 s each on 4 vCPUs (AMD EPYC, Intel Xeon).", "r²SCAN relaxation in our DFT code, 128 runs (165 atoms): 125 to 867 s each on 16 vCPUs (AMD EPYC, Intel Xeon).", "HSE06 single point in our DFT code, 4 runs (165 atoms): 452 to 1,089 s each on 16 vCPUs (AMD EPYC, Intel Xeon)."]}